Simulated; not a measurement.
{"formula": "LaScTiIr2", "space_group": "I-4m2", "property": "Bader charges", "method": {"name": "r²SCAN, with Bader's analysis of the density", "program": "our DFT code", "known_error": "In our tests on over 100 crystals, our DFT code's and VASP's mean charges of an element differed by 0.01 e in the median, and by about 0.3 e at most, in perchlorates, where our DFT code's match a calculation with all the electrons."}, "notes": ["A Bader charge is not an oxidation state: in a salt it's usually smaller, and in an alloy it also counts how the atoms share the space.", "Our own script averages the atoms' charges, and gives any maximum of the density on a bond between two like atoms of a non-metal or metalloid to those atoms.", "Electrons between the atoms, as in an electride, count as an atom's unless the density has a maximum there.", "The values leave out spin–orbit coupling."], "values": {"mean_charges_e": {"La": 1.51, "Sc": 1.46, "Ti": 1.29, "Ir": -2.13}, "mean_basin_volumes_Å3": {"La": 22.3, "Sc": 10.8, "Ti": 11.7, "Ir": 30.0}}, "structure": {"cell": {"a": 4.293, "c": 11.383}, "sites": [["La", "2a", 0, 0, 0], ["Sc", "2c", 0, 0.5, 0.25], ["Ti", "2d", 0, 0.5, 0.75], ["Ir", "4e", 0, 0, 0.3823]], "relaxed_in": "r²SCAN", "starting_structure": "a calculated one from the Alexandria database"}, "ground_state": {"method": "r²SCAN", "program": "our DFT code", "energy_above_hull_meV_per_atom": 52, "magnetic_order": "none"}, "run_times": {"this_property": ["Our DFT code, r²SCAN single point with Bader charges (5 atoms, 864 k-points): 14 s on 4 vCPUs (AMD EPYC)."]}}